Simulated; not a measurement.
{"formula": "NbC", "space_group": "Fm-3m", "property": "dilute substitutional solute", "of": {"solute": "Ga"}, "method": {"name": "r²SCAN supercell, relaxed in a fixed cell and corrected for its strain", "program": "dft", "known_error": "In pure non-magnetic metals, plain r²SCAN missed 22 measured heats of solution by 0.13 eV on average and up to 0.5, 32 changes of volume by 0.6 Å³ and up to 3.8, with transition metals' the worst, and 18 bindings with a vacancy by 0.07 eV and up to 0.2, and all three heats at saturation were 0.3 to 0.7 eV too high; no compound was checked."}, "notes": ["One atom of Ga took the place of one of Nb or C in a supercell of 54 atoms that repeats every 9.5 Å, and the atoms were relaxed in the fixed cell. Each of two unlike sites was calculated."], "values": {"replaces": "Nb", "heat_of_solution_from_its_element_eV": 2.5, "chemical_potential_of_the_replaced_atom_for_that_heat_from_its_element_eV": -1.29, "heat_of_solution_at_saturation_eV": 2.54, "change_of_volume_Å3_per_solute_atom": -1.1, "strongest_binding_with_a_neighbouring_vacancy_that_is_not_rare_at_that_chemical_potential_eV": 0.23, "that_vacancy_is_of": "C"}, "structure": {"cell": {"a": 4.482}, "sites": [["Nb", "4a", 0, 0, 0], ["C", "4b", 0.5, 0.5, 0.5]], "relaxed_in": "r²SCAN", "starting_structure": "a measured one from the Crystallography Open Database"}, "ground_state": {"method": "r²SCAN", "program": "dft", "energy_above_hull_meV_per_atom": 7, "magnetic_order": "none"}, "notes_on_the_results": {"notes": ["Its heat of solution on Nb is 2.50 eV, counted from α-Ga (space group Cmce). That is for the growth of the host that favours the solute most, with a chemical potential, counted from the element at 0 K, of −1.29 eV for Nb, in equilibrium with elemental C and solid Nb₆C₅ (structure by analogy). The heat would be 3.68 eV on C, in the growth that favours each. At saturation the heat on Nb is 2.54 eV, with chemical potentials, counted from the elements at 0 K, of −0.03 eV for Ga and −1.29 eV for Nb, in equilibrium with elemental C, solid Nb₆C₅ (structure by analogy) and solid NbGa₃ from the Materials Project. That heat depends on how stable solid Nb₆C₅ really is, for which only a predicted structure was used. The higher the heat at saturation, the less dissolves.", "With the Ga on Nb, relaxing moves the nearest atoms: 6 C by 0.02 Å inwards. The Ga stays on the site, and as nearest neighbours has 6 C at 2.22 Å. By the cell's stress and the host's bulk modulus, each atom of Ga would shrink the crystal by 1.1 Å³, or 10% of a mean atom's volume. This state has no moments, and no run started with one on the solute.", "On C the Ga would change the volume by +11.7 Å³, and has 6 Nb at 2.43 Å.", "Its binding energy with a vacancy of C at 2.24 Å is 0.23 eV, so they attract. There the Ga, which is on Nb, moves 0.06 Å towards the empty site. With other neighbours it is −0.41 eV for Nb at 3.17 Å. Each is counted from the solute and the vacancy in cells of their own, with every cell corrected for its strain. A lone vacancy takes 0.23 eV on C and 2.91 eV on Nb, in the growth for which the heat of solution is given. A kind that takes over 0.3 eV more than the cheapest is rare, and its binding doesn't count.", "No site between the atoms was calculated. Each cell was relaxed again after the Ga, or a lone vacancy's neighbour, had been pushed 0.3 Å off its place, so that no symmetry could hold it. That gained no more than 0.02 eV. A lower form may still have been missed. Zero-point motion and the entropy of vibrations are left out."]}, "run_times": {"this_property": ["Choice of a supercell: 3 s on 16 vCPUs (Intel Xeon).", "r²SCAN single point (2 atoms, 18×18×18 k-mesh): 5 s on 4 vCPUs (AMD EPYC).", "r²SCAN single point, 2 runs (2 atoms, 18×18×18 k-mesh): 5 s each on 4 vCPUs (AMD EPYC).", "r²SCAN single point, 14 runs: from 10 s (53 atoms, 3×3×3 k-mesh, spin-polarised) to 62 s (54 atoms, 6×6×6 k-mesh) on 16 vCPUs (AMD EPYC), summing to 6.1 min.", "r²SCAN relaxation in a fixed cell, 18 runs (3×3×3 k-mesh): from 9 s (54 atoms, 4 steps) to 47 s (53 atoms, 6 steps) on 16 vCPUs (AMD EPYC), summing to 6.9 min.", "Together these used 3.5 vCPU-hours.", "Its runs, timed or not, include those on the perfect crystal, but not any shared ones behind its elements' energies and its competing phases."]}}